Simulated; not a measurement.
{"formula": "CeCu2Si2", "space_group": "I4/mmm", "property": "a calculation that gave no result", "of": "the elastic constants, and the bulk, shear and Young's moduli, in a hybrid", "method": {"name": "small strains in a hybrid, starting from the crystal as relaxed in B3LYP", "program": "dft", "in_general": "The crystal is strained slightly along each independent direction, in the hybrid that relaxed it and its own magnetic order. Each cell's atoms are relaxed on a coarse k-mesh, and r²SCAN's change of stress on a fine one corrects for that, except in a magnetic or correlated insulator, or where a strain nearly closes r²SCAN's gap. The moduli are Hill's means at 0 K. The DFT code relaxes the crystal and each strained cell's atoms, and gives the stresses. Our own scripts combine them and fit the constants."}, "notes": ["Its times may leave out other runs that it had begun."], "structure": {"cell": {"a": 4.173, "c": 10.049}, "sites": [["Ce", "2a", 0, 0, 0], ["Cu", "4d", 0, 0.5, 0.25], ["Si", "4e", 0, 0, 0.3797]], "relaxed_in": "B3LYP", "starting_structure": "a measured one from the Crystallography Open Database"}, "notes_on_the_results": {"notes": ["The electrons did not reach self-consistency."]}, "run_times": {"this_calculation": ["r²SCAN relaxation in a fixed cell for the elastic constants, 2 runs (5 atoms, 16×16×16 k-mesh, spin-polarised, 4 steps): 2.2 to 2.3 min each on 16 vCPUs.", "r²SCAN relaxation in a fixed cell for the elastic constants, with its SCF unconverged, 4 runs (5 atoms, 16×16×16 k-mesh, spin-polarised): 4.2 to 12 min each on 16 vCPUs (AMD EPYC), summing to 30 min.", "Together these used 9.3 vCPU-hours."]}}